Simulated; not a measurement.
{"formula": "VFeCoGe", "space_group": "F-43m", "property": "magnetic ground state among collinear orders", "method": {"name": "r²SCAN", "program": "dft", "known_error": "On metals of V to Ni other than oxides and halides in our tests, it told rightly whether a magnet has a net moment or is an antiferromagnet in 82 of 96, made strong magnets' net moments 14% too large on average, and gave moments to 13 of 22 that have no magnetic order. Its competing phases and elements may have used any of our builds. Put on one zero, their energies agreed within 0.13 meV per atom in nine of ten, but about one magnetic run in fifty ended in another state."}, "notes": ["The moments are spins alone, and a site's is that within a sphere whose radius is about 0.4 of its atom's shortest bond.", "The polarisation is averaged over about 0.1 eV.", "Moments that are too large can reverse the polarisation's sign, as they do in iron.", "r²SCAN puts the magnetic metals Cr, Fe and Co too low in energy beside many of their compounds, so one that has been made can seem unstable, most of all where that element is among its competing phases.", "In our tests r²SCAN made most magnetic metals' net moments too large, a few by over half. A weak moment can be several times too large, and even a large one may not be real."], "caution": "Some of these results are doubtful; see the notes after them.", "values": {"magnetic_order": "ferromagnetic", "kind_of_order_is_decided_in_this_method": true, "net_moment_μB_per_formula_unit": 2.0, "magnetisation_T": 0.5, "site_moments_μB": {"V": -0.14, "Fe": 1.13, "Co": 1.21}, "spin_polarisation_at_fermi_level_percent": 90, "list_of_orders": [{"order": "parallel spins", "energy_meV_per_magnetic_atom": 0}, {"order": "spins opposed in 1/4 of the Co–Fe pairs at 2.86 Å (1.5 μB on Fe)", "energy_meV_per_magnetic_atom": 23}, {"order": "spins opposed in all of the Fe–V pairs at 2.47 Å and 1/6 of the Co–Fe pairs at 2.86 Å (1.5 μB on Fe)", "energy_meV_per_magnetic_atom": 25}, {"order": "Fe opposed to V and Co (spins opposed in all of the Fe–V pairs at 2.47 Å and all of the Co–Fe pairs at 2.86 Å) (0.8 μB on V and 1.7 μB on Fe)", "energy_meV_per_magnetic_atom": 245}]}, "measured": ["Measured on CoFeVGe (alloy, Im-3m): saturation moment per atom 0.4481 μB (100 K, magnetization isotherm to 3 T)."], "structure": {"cell": {"a": 5.714}, "sites": [["V", "4a", 0, 0, 0], ["Fe", "4c", 0.25, 0.25, 0.25], ["Co", "4d", 0.75, 0.75, 0.75], ["Ge", "4b", 0.5, 0.5, 0.5]], "relaxed_in": "r²SCAN", "starting_structure": "a calculated one from the Materials Project"}, "ground_state": {"method": "r²SCAN", "program": "dft", "energy_above_hull_meV_per_atom": 112}, "notes_on_the_results": {"notes": ["By their coarse meshes of k-points, the list's energies can be several meV off.", "This is the lowest state found from 15 collinear starts. The list's distances and energies, per Fe or Co atom, are from rougher runs with fewer k-points, on the structure relaxed from parallel spins. With the two compared states relaxed and with the full k-points, the best other state (spins opposed in all of the Fe–V pairs at 2.47 Å and 1/6 of Co–Fe at 2.86 Å) lies 15.5 meV per Fe or Co atom higher. The best other state turns over less often than the simplest orders do, as with two layers up and two down, or unevenly, as with one spin in four. Against parallel spins, the lowest of the simplest lies at +48 meV per Fe or Co atom with the full k-points. The list leaves out further states, from +58 up.", "The best other state, which lay at +25 meV per Fe or Co atom in the rougher runs, has relaxed into a structure that differs from the ground state's by a strain of up to 2.1%. A start with parallel spins that is relaxed from there reaches no clearly lower form."]}}